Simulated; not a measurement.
{"material": "amorphous SiO₂/largely crystalline HfO₂ with an oxide layer of 75% Sr and 25% Li", "family": "dipole layers between amorphous silica and largely crystalline hafnia", "design": {"dopant": "Sr", "codopant": "Li", "share": 25}, "added_cations_1e14_per_cm2": {"Li": 1.81, "Sr": 5.44}, "method": "Learned potentials made this structure. NEP89 quenched the two films, and PET-MAD relaxed them, and then, with every mass set to 25 u, melted the middle of the stack at 5000 K, held it at 3200 K for 4.5 ps, cooled it to 1400 K in 9 ps and then to 100 K, and relaxed it. r²SCAN at 500 eV (PAW, Γ point, dipole correction) then relaxed it for up to 12 steps, towards 0.12 eV/Å. Atoms tagged 0 stayed where the potentials put them, and those tagged 2 moved as one body. The undoped stacks' and crystalline oxides' values were calculated beforehand in the DFT code, with the same PAW files. A threshold shift is the vacuum step of a blank, which is the same stack with a layer of HfO₂, less this stack's.", "check_against_measurements": "This method missed its check: for six elements, differences between mean shifts were 0.32 V off, where 0.25 was allowed and predicting no change gives 0.44. That supports a large change's direction, and not its size. The other quantities are unchecked. No measured shift was compared for Li. Measured with Sr alone, in other stacks: the most negative of five caps of unknown dose (Kirsch et al., Applied Physics Letters, 2008), whose shifts were 0.25 to 0.6 V in size (Sivasubramani et al., VLSI Symposium 2007).", "limits": "There is no silicon channel, gate metal or fixed charge, and the layer was put at the interface by hand. The potentials have no explicit long-range electrostatics. PET-MAD's energies favour large dipoles more than r²SCAN's do, so it probably exaggerates differences between layers. The slab's free faces can set its gap. The melt's height is fixed by an assumed volume for each oxide, which the added thickness mostly repeats.", "note": "This is one small glass. Its step scatters from glass to glass by 0.6 to 1.2 V, depending on the layer, so only the mean of many is a prediction. A state's shares are as the DFT code divides it among the atoms, and another division would give other shares.", "zero_of_the_shifts": "The blank only adds HfO₂ to HfO₂, which should shift nothing, yet its vacuum step lies 0.26 ± 0.05 V from that of the stack with no layer, for an unknown cause. So the zero of these shifts is unsure by about that much, and those from the blank were mostly more negative than the measured ones.", "threshold_shift_of_all_cells_V": {"mean": -1.219, "standard_error": 0.075, "cells": 128, "mean_from_the_stack_with_no_layer": -0.954}, "r2SCAN": {"vacuum_step_hafnia_less_silica_eV": -1.31, "slab_gap_eV": 3.895, "highest_filled_state_shares": {"O": 0.94, "Si": 0.0, "Hf": 0.05, "Sr": 0.0, "Li": 0.0}, "lowest_empty_state_shares": {"O": 0.4, "Si": 0.0, "Hf": 0.6, "Sr": 0.0, "Li": 0.0}, "threshold_shift_V": 0.139, "largest_force_left_eV_per_angstrom": 0.116, "dopants": {"Li": {"effective_coordination_number": 2.07, "oxygen_bond_angstrom": 1.886, "share_of_its_oxygens_on_Si": 0.8, "share_of_its_oxygens_on_Hf": 0.2}, "Sr": {"effective_coordination_number": 5.91, "oxygen_bond_angstrom": 2.564, "share_of_its_oxygens_on_Si": 0.52, "share_of_its_oxygens_on_Hf": 0.7}}, "Si_O_Si_bridges": 43, "oxygens_on_one_Si": 11, "O_O_bonds": 0}, "structure_from_the_learned_potentials": {"cell_angstrom": [10.5, 10.5, 29.0], "elements": "O O O O O Si Si O O O O O O O Si O O Si O O O Si Si Si Si O O Si O O O Si O Si O O O O O O O Si O O O Si O Si O O Si Si O O Si O Si O O Si Si O O O Si O Si O O Si O Si Hf Hf Hf Hf Hf O O O O Hf O O Hf O Hf Hf Hf O O O O Hf O Hf O O O O O O O O O O O O O O O Hf Hf O Hf O Hf O O O Hf O Hf O O O O Hf O Hf O Hf Hf Hf O O O O O O O O O Hf Sr Li Sr O Sr Li O Sr O O O Sr O O Sr", "tags": "111011110011111000011110100010110000011011011000010000010010110001100001212121212122212122111222111222212211211212212212111122111111212212212211111111111111111", "positions_angstrom": [[2.196, 1.314, 14.988], [2.612, 8.621, 11.019], [2.099, 4.552, 10.242], [6.349, 4.383, 5.943], [7.035, 8.793, 9.661], [5.148, 6.616, 13.175], [3.471, 1.217, 11.064], [5.208, 6.092, 11.588], [3.03, 7.819, 6.295], [0.044, 4.913, 8.674], [10.156, 0.153, 10.341], [7.169, 4.484, 11.369], [8.362, 9.391, 11.9], [2.183, 5.214, 15.474], [2.047, 10.227, 15.019], [4.617, 9.996, 6.464], [5.6, 1.878, 5.949], [1.66, 4.864, 8.73], [2.139, 3.711, 7.698], [2.678, 2.047, 12.132], [7.82, 6.925, 11.395], [3.78, 5.195, 15.434], [2.523, 9.324, 9.537], [7.954, 4.515, 6.207], [6.665, 5.888, 10.861], [3.749, 8.804, 8.644], [10.024, 2.492, 7.629], [2.183, 3.877, 6.077], [6.971, 2.854, 9.709], [4.959, 3.397, 8.023], [2.279, 9.558, 13.497], [7.948, 3.01, 11.103], [3.728, 3.622, 5.647], [8.817, 10.15, 6.343], [9.662, 0.844, 5.612], [1.021, 2.878, 5.481], [1.15, 9.013, 8.642], [4.29, 3.734, 15.96], [6.42, 6.293, 9.311], [2.187, 6.271, 8.135], [8.579, 3.117, 12.724], [3.356, 9.132, 12.39], [5.723, 0.973, 8.422], [9.588, 8.226, 9.893], [2.671, 0.424, 9.87], [6.803, 7.678, 8.494], [1.872, 5.429, 5.668], [10.202, 9.527, 9.126], [5.679, 7.827, 7.325], [4.359, 8.046, 13.023], [5.149, 3.364, 6.395], [10.038, 2.383, 6.001], [9.385, 9.998, 7.845], [8.171, 4.303, 7.823], [5.798, 0.552, 6.84], [4.583, 2.222, 10.423], [9.48, 3.697, 8.571], [8.848, 3.365, 5.461], [7.888, 1.276, 11.223], [4.233, 8.568, 7.13], [8.214, 8.308, 10.706], [9.345, 3.273, 10.168], [7.244, 10.468, 6.46], [8.555, 5.945, 5.691], [9.135, 7.288, 6.41], [4.275, 10.472, 11.923], [5.581, 2.398, 9.145], [8.223, 7.359, 7.769], [0.26, 7.228, 6.588], [1.817, 6.752, 6.623], [8.934, 8.699, 5.609], [9.156, 0.346, 11.646], [0.96, 1.395, 23.103], [7.086, 4.823, 19.461], [3.555, 3.146, 22.018], [1.535, 8.605, 19.537], [8.803, 6.646, 21.995], [4.252, 5.45, 13.871], [2.438, 4.894, 21.722], [6.606, 6.729, 18.687], [7.683, 4.896, 21.71], [8.317, 1.726, 14.38], [4.926, 3.15, 23.491], [7.368, 10.14, 23.528], [6.22, 1.394, 23.114], [1.646, 10.07, 17.893], [3.556, 6.647, 22.015], [9.108, 3.057, 17.654], [8.801, 10.145, 21.994], [2.112, 3.143, 23.539], [8.359, 9.349, 18.239], [7.442, 1.811, 17.844], [5.534, 3.79, 18.934], [6.22, 4.895, 23.111], [10.17, 3.145, 23.47], [0.964, 4.893, 23.105], [6.365, 8.659, 16.333], [3.292, 8.154, 18.292], [1.649, 6.574, 19.806], [4.965, 1.402, 21.532], [4.965, 8.396, 21.531], [7.369, 6.646, 23.526], [2.11, 6.646, 23.532], [2.902, 10.197, 19.975], [7.684, 8.395, 21.707], [10.212, 1.399, 21.513], [4.388, 6.393, 16.354], [8.816, 6.977, 16.139], [10.213, 8.399, 21.515], [9.456, 2.966, 15.652], [5.169, 1.097, 16.773], [6.222, 8.393, 23.11], [5.19, 7.718, 17.662], [7.368, 3.147, 23.528], [0.964, 8.396, 23.102], [0.099, 8.024, 18.039], [3.553, 10.149, 22.014], [4.924, 10.149, 23.486], [5.446, 9.641, 18.512], [2.109, 10.146, 23.535], [5.892, 3.015, 17.116], [0.099, 10.125, 19.698], [6.882, 10.422, 17.264], [2.931, 1.76, 18.305], [10.171, 6.647, 23.469], [4.924, 6.647, 23.491], [10.467, 4.587, 17.767], [3.65, 10.448, 17.859], [0.636, 9.58, 15.565], [8.642, 7.359, 18.017], [1.327, 3.264, 19.902], [0.454, 5.023, 19.63], [8.801, 3.146, 21.995], [1.396, 1.271, 19.578], [2.437, 1.398, 21.72], [10.212, 4.894, 21.517], [6.778, 2.88, 15.193], [2.439, 8.399, 21.721], [4.963, 4.9, 21.532], [8.606, 0.193, 15.975], [10.168, 10.151, 23.468], [7.684, 1.395, 21.716], [10.497, 1.59, 17.954], [10.181, 10.101, 17.414], [1.784, 7.418, 16.371], [6.444, 0.171, 12.027], [7.939, 8.7, 14.483], [8.653, 3.501, 19.767], [8.014, 5.031, 14.899], [3.74, 4.744, 10.973], [9.824, 0.812, 13.006], [4.641, 1.584, 14.357], [6.572, 6.753, 13.837], [8.988, 6.242, 19.735], [7.537, 4.461, 17.447], [0.659, 3.174, 11.98], [3.314, 9.645, 15.909], [6.85, 0.489, 13.81], [1.713, 3.059, 16.539]]}, "structure_after_r2SCAN": {"cell_angstrom": [10.5, 10.5, 29.0], "elements": "O O O O O Si Si O O O O O O O Si O O Si O O O Si Si Si Si O O Si O O O Si O Si O O O O O O O Si O O O Si O Si O O Si Si O O Si O Si O O Si Si O O O Si O Si O O Si O Si Hf Hf Hf Hf Hf O O O O Hf O O Hf O Hf Hf Hf O O O O Hf O Hf O O O O O O O O O O O O O O O Hf Hf O Hf O Hf O O O Hf O Hf O O O O Hf O Hf O Hf Hf Hf O O O O O O O O O Hf Sr Li Sr O Sr Li O Sr O O O Sr O O Sr", "tags": "111011110011111000011110100010110000011011011000010000010010110001100001212121212122212122111222111222212211211212212212111122111111212212212211111111111111111", "positions_angstrom": [[1.495, 1.725, 14.457], [2.477, 8.626, 10.943], [2.108, 4.576, 10.23], [6.349, 4.383, 5.943], [7.024, 8.81, 9.637], [4.845, 6.772, 13.057], [3.414, 1.252, 10.973], [5.061, 6.377, 11.464], [3.03, 7.819, 6.295], [0.044, 4.913, 8.674], [10.102, 0.186, 10.306], [6.902, 4.532, 11.38], [8.298, 9.463, 11.839], [1.781, 5.44, 15.056], [1.522, 10.63, 14.635], [4.617, 9.996, 6.464], [5.6, 1.878, 5.949], [1.66, 4.864, 8.73], [2.139, 3.711, 7.698], [2.696, 2.182, 12.008], [7.743, 6.969, 11.419], [3.381, 5.381, 15.114], [2.507, 9.348, 9.488], [7.954, 4.515, 6.207], [6.537, 5.978, 10.863], [3.749, 8.804, 8.644], [10.024, 2.492, 7.629], [2.183, 3.877, 6.077], [6.945, 2.987, 9.628], [4.959, 3.397, 8.023], [1.844, 9.785, 13.217], [7.857, 3.127, 11.034], [3.728, 3.622, 5.647], [8.817, 10.15, 6.343], [9.662, 0.844, 5.612], [1.021, 2.878, 5.481], [1.15, 9.013, 8.642], [3.86, 3.946, 15.72], [6.42, 6.302, 9.289], [2.187, 6.271, 8.135], [8.437, 3.264, 12.633], [3.065, 9.232, 12.332], [5.723, 0.973, 8.422], [9.584, 8.231, 9.912], [2.638, 0.461, 9.772], [6.803, 7.678, 8.494], [1.872, 5.429, 5.668], [10.202, 9.527, 9.126], [5.679, 7.827, 7.325], [3.92, 8.118, 13.111], [5.149, 3.364, 6.395], [10.038, 2.383, 6.001], [9.385, 9.998, 7.845], [8.171, 4.303, 7.823], [5.798, 0.552, 6.84], [4.699, 2.091, 10.451], [9.48, 3.697, 8.571], [8.848, 3.365, 5.461], [7.794, 1.371, 11.12], [4.233, 8.568, 7.13], [8.192, 8.329, 10.696], [9.292, 3.346, 10.174], [7.244, 10.468, 6.46], [8.555, 5.945, 5.691], [9.135, 7.288, 6.41], [4.078, 10.484, 11.894], [5.586, 2.406, 9.129], [8.223, 7.359, 7.769], [0.26, 7.228, 6.588], [1.817, 6.752, 6.623], [8.934, 8.699, 5.609], [9.042, 0.428, 11.553], [0.727, 1.702, 22.707], [6.714, 5.122, 19.142], [3.322, 3.453, 21.622], [1.172, 8.889, 19.189], [8.57, 6.952, 21.599], [3.945, 5.496, 13.554], [2.205, 5.201, 21.326], [6.249, 6.989, 18.318], [7.45, 5.203, 21.314], [7.973, 1.915, 14.196], [4.692, 3.457, 23.096], [7.135, 10.447, 23.132], [5.987, 1.701, 22.718], [1.255, 10.378, 17.586], [3.323, 6.954, 21.619], [8.738, 3.34, 17.382], [8.568, 10.452, 21.598], [1.879, 3.45, 23.143], [7.975, 9.563, 17.942], [7.085, 2.074, 17.568], [5.182, 4.064, 18.638], [5.987, 5.202, 22.716], [9.937, 3.452, 23.074], [0.731, 5.2, 22.709], [5.903, 8.98, 16.001], [2.889, 8.472, 17.808], [1.378, 6.864, 19.418], [4.732, 1.709, 21.137], [4.732, 8.703, 21.135], [7.136, 6.953, 23.13], [1.878, 6.953, 23.136], [2.546, 10.474, 19.613], [7.451, 8.702, 21.311], [9.979, 1.706, 21.117], [3.968, 6.623, 15.988], [8.498, 7.249, 15.796], [9.98, 8.706, 21.119], [9.125, 3.197, 15.397], [4.827, 1.369, 16.528], [5.988, 8.7, 22.714], [4.802, 7.97, 17.296], [7.135, 3.454, 23.132], [0.731, 8.704, 22.706], [-0.25, 8.3, 17.7], [3.32, 10.456, 21.618], [4.691, 10.456, 23.09], [5.053, 9.86, 18.223], [1.876, 10.453, 23.14], [5.54, 3.284, 16.817], [-0.316, 10.41, 19.362], [6.489, 10.683, 17.043], [2.554, 2.044, 17.957], [9.938, 6.954, 23.073], [4.691, 6.954, 23.095], [10.084, 4.919, 17.38], [3.266, 10.739, 17.523], [0.217, 9.886, 15.278], [8.308, 7.604, 17.676], [0.99, 3.581, 19.468], [0.146, 5.343, 19.221], [8.568, 3.453, 21.599], [1.024, 1.562, 19.243], [2.204, 1.705, 21.324], [9.979, 5.201, 21.121], [6.426, 3.115, 14.918], [2.206, 8.706, 21.326], [4.73, 5.207, 21.136], [8.213, 0.431, 15.735], [9.935, 10.458, 23.072], [7.451, 1.702, 21.321], [10.124, 1.874, 17.653], [9.784, 10.386, 17.131], [1.36, 7.69, 15.946], [6.184, 0.47, 11.763], [7.548, 8.927, 14.245], [8.339, 3.804, 19.423], [7.782, 5.222, 14.57], [3.517, 4.949, 11.234], [9.64, 0.946, 12.925], [4.281, 1.729, 14.121], [6.231, 6.92, 13.774], [8.691, 6.527, 19.383], [7.169, 4.726, 17.13], [0.553, 3.036, 12.305], [2.887, 10.279, 15.5], [6.516, 0.703, 13.562], [1.306, 3.342, 16.266]]}, "run_times": ["melt and quench of 2 cells with the learned potential PET-MAD, 64 runs (159 atoms): 2,457 to 6,247 s each on 4 vCPUs (AMD EPYC, Intel Xeon).", "r²SCAN relaxation, 128 runs (159 atoms): 148 to 805 s each on 16 vCPUs (AMD EPYC, Intel Xeon).", "HSE06 single point, 4 runs (159 atoms): 485 to 818 s each on 16 vCPUs (AMD EPYC, Intel Xeon)."]}